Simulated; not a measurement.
{"formula": "CsAg5Te3", "space_group": "P4_2/mnm", "property": "relaxed structure and ground state", "method": {"name": "PBE", "program": "VASP 6.6.1", "in_general": "The crystal is relaxed with density functional theory in VASP, a plane-wave PAW code, using PBE, a GGA functional, with spin. DFT starts from a learned potential's guess (PET-MAD or PET-OMat) where that lies near the starting structure, and from the starting structure too where the guess goes far. A few collinear magnetic orders are tried wherever a moment survives, and the relaxation keeps the starting symmetry unless such an order lowers it. All this is at 0 K, for perfectly ordered crystals, without zero-point energy, spin–orbit coupling, a Hubbard U or long-range dispersion forces. VASP gives the energies, forces and stresses, and our own optimiser moves the atoms and the cell, with the stress corrected for the finite cutoff."}, "values": {"volume_Å3_per_atom": 28.6, "density_g_per_cm3": 6.81, "formation_energy_eV_per_atom": -0.299, "band_gap_eV": 0.0, "magnetic_order": "none"}, "structure": {"cell": {"a": 14.888, "c": 4.644}, "sites": [["Cs", "4f", 0.1125, 0.1125, 0], ["Ag", "4g", 0.1784, 0.8216, 0], ["Ag", "8i", 0.0175, 0.3976, 0], ["Ag", "8i", 0.2123, 0.4208, 0], ["Te", "4f", 0.3983, 0.3983, 0], ["Te", "8i", 0.1714, 0.6169, 0]], "relaxed_in": "PBE", "starting_structure": "a measured one from the Crystallography Open Database", "before_relaxation": {"space_group": "P4_2/mnm", "cell": {"a": 14.672, "c": 4.601}, "sites": [["Cs", "4f", 0.1133, 0.1133, 0], ["Ag", "4g", 0.1762, 0.8238, 0], ["Ag", "8i", 0.0177, 0.3955, 0], ["Ag", "8i", 0.2142, 0.4184, 0], ["Te", "4f", 0.4003, 0.4003, 0], ["Te", "8i", 0.1721, 0.6154, 0]]}}, "measured": ["Measured at an unlisted temperature: a = 14.672 Å and c = 4.601 Å (Li et al., Journal of Alloys and Compounds, 1995; COD 1509919). The relaxed volume is 3.9% larger. In the measured cell, the relaxed fractional coordinates put every atom within 0.05 Å of its measured place."], "notes_on_the_results": {"notes": ["Relaxed CsAg₅Te₃: space group P4_2/mnm, 36 atoms in the primitive cell, 28.60 Å³ per atom, 6.81 g/cm³", "Neighbours: Cs has 8 Te (4 at 3.95 and 4 at 3.97 Å) [CsTe₈ cube]. Ag1 has 4 Te (2 at 2.83 and 2 at 3.05 Å) and 4 Ag at 3.20 Å [AgTe₄ tetrahedron, angles 94 to 113°]. Ag2 has 3 Te (1 at 2.82 and 2 at 2.94 Å) and 8 Ag at 2.92 to 3.19 Å. Ag3 has 4 Te (1 at 2.79, 1 at 2.98 and 2 at 3.05 Å) and 5 Ag (1 at 2.92, 2 at 3.18 and 2 at 3.20 Å) [AgTe₄ tetrahedron, angles 99 to 114°]. Te1 has 4 Ag (2 at 2.79 and 2 at 2.83 Å) and 4 Cs at 3.95 Å [TeAg₄Cs₄ square antiprism]. Te2 has 7 Ag at 2.82 to 3.05 Å and 2 Cs at 3.97 Å.", "Formation energy: −0.299 eV per atom, from bcc Cs (space group Im-3m), fcc Ag (space group Fm-3m) and trigonal Te (space group P3_121).", "Magnetism: no moments. No lower state came from starting with parallel spins.", "Band gap (PBE): none, or under 0.05 eV, as the valence and conduction bands touch or nearly do. They are at most 0.01 eV apart, and the search goes no further. The density of states at the Fermi level, averaged over about 0.1 eV, is under 0.02 per eV per atom."]}, "run_times": {"this_calculation": ["The learned potential PET-MAD, first guess at the structure, which DFT may not use (36 atoms): 12 s on 4 vCPUs (AMD EPYC).", "VASP, PBE single point, 4 runs (36 atoms): from 4.3 min (6 k-points, spin-polarised, light settings) to 21 min (32 k-points, spin-polarised, light settings) on 32 vCPUs, summing to 50 min.", "The learned potential PET-OMat, finite-difference Hessian to precondition DFT's relaxation (36 atoms): 14 s on 4 vCPUs (AMD EPYC).", "VASP, PBE relaxation (36 atoms, 20 k-points, 3 steps): 30 min on 32 vCPUs (AMD EPYC).", "VASP, PBE single point with band energies (36 atoms, 81 k-points, bands at 102 k-points): 63 min on 32 vCPUs (AMD EPYC).", "Together these used 76 vCPU-hours."]}}